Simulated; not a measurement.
{"formula": "ZnAl2GeN4", "space_group": "I-42m", "property": "pair of antisites", "of": {"defect": "Al and Ge on each other's sites", "charge": 0}, "method": {"name": "r²SCAN supercell, relaxed in a fixed cell", "program": "dft", "known_error": "It wasn't checked against measurement; in our tests larger cells changed it by up to 0.52 eV, and may change it by more where the two atoms aren't neighbours or leave their sites."}, "notes": ["Two nearby atoms of unlike elements, from among Al, Ge and Zn, were exchanged in a supercell of 96 atoms that repeats every 10.4 Å, and all atoms were relaxed in the fixed cell.", "Only the neutral defect was calculated, though in a crystal with a gap a charged one may cost less.", "The remaining notes are on the crystal's structure and ground state.", "The gap in r²SCAN is typically 20 to 30% too narrow, by our tests."], "values": {"energy_to_exchange_two_nearby_atoms_eV": 0.5}, "structure": {"cell": {"a": 4.462, "c": 8.725}, "sites": [["Zn", "2a", 0, 0, 0], ["Al", "4d", 0, 0.5, 0.25], ["Ge", "2b", 0, 0, 0.5], ["N", "8i", 0.2334, 0.2334, 0.3693]], "relaxed_in": "r²SCAN", "starting_structure": "a calculated one from the Alexandria database"}, "ground_state": {"method": "r²SCAN", "program": "dft", "energy_above_hull_meV_per_atom": 9, "magnetic_order": "none"}, "notes_on_the_results": {"notes": ["The cheapest pair is Al–Ge (3.12 Å), whose exchange takes 0.50 eV.", "The mean distance to the atoms that were nearest to each site goes from 1.89 to 1.88 Å with Ge on Al's site (4 N) and from 1.86 to 1.88 Å with Al on Ge's site (4 N).", "The crystal's gap in r²SCAN is 3.37 eV, and the swap leaves no level deep in it, and no free electrons or holes.", "A learned potential (PET-OMat) gave DFT its first guesses, and found no other low minimum by pushing the atoms around this pair, leaving aside any in which it goes back. Also relaxed: Al–Zn (3.12 Å), 0.05 eV higher. A further pair was relaxed only with that potential, which puts Ge–Zn (3.15 Å) higher, though it can misrank them."]}, "run_times": {"this_property": ["The learned potential PET-OMat, relaxations of a supercell with an antisite pair (96 atoms, 3 defect positions): 32 s on 16 vCPUs (Intel Xeon).", "r²SCAN relaxation in a fixed cell, 3 runs (96 atoms, 8 k-points, 4 steps): 24 to 32 s each on 16 vCPUs (AMD EPYC), summing to 88 s.", "r²SCAN single point, 6 runs (96 atoms): from 37 s to 49 s (both of those: 8 k-points, spin-polarised) on 16 vCPUs (AMD EPYC), summing to 4.2 min.", "r²SCAN single point, 2 runs (8 atoms): 4 s (96 k-points) and 20 s (216 k-points) on 4 vCPUs.", "Together these used 1.7 vCPU-hours.", "Its runs, timed or not, include those on the perfect crystal."]}}